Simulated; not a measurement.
{"formula": "PtSeS", "space_group": "C2/m", "property": "relaxed structure and formation energy", "method": {"name": "r²SCAN+rVV10", "program": "dft", "known_error": "On layered crystals in our tests, it missed measured formation enthalpies by 0.08 eV per atom and volumes by 1.9% on average. Its competing phases and elements may have used one too. Put on one zero, their energies agreed within 0.13 meV per atom in nine of ten, but about one magnetic run in fifty ended in another state."}, "notes": ["A learned potential took the relaxation's first steps, and DFT finished it. No distortion of lower symmetry was looked for, except any that an order of spins or orbitals brings, so the crystal may be unstable against one.", "The values with spin–orbit coupling rest on a further run, with no atom moved. All the others leave it out.", "The hull is built from a list of measured and predicted phases of these elements, in the same method. Most of those were relaxed by a learned potential and then loosely by DFT, which in a few left the potential's cell as it was.", "In our tests the cohesive energies of 22 transition metals missed by 0.4 eV per atom on average, and a compound carries its elements' errors in proportion.", "A label such as Pt1 counts that element's sites, in the structure's order.", "The formation energy is relative to fcc Pt, trigonal Se and orthorhombic S₈."], "caution": "Some of these results are doubtful; see the notes after them.", "structure": {"cell": {"a": 11.55, "b": 3.601, "c": 6.246, "beta": 99.29}, "sites": [["Pt", "2a", 0, 0, 0], ["Pt", "2d", 0, 0.5, 0.5], ["Se", "4i", 0.1222, 0, 0.3709], ["S", "4i", 0.3965, 0, 0.1375]], "relaxed_in": "r²SCAN+rVV10", "before_relaxation": {"source": "a calculated one from the Alexandria database", "space_group": "C2/m", "cell": {"a": 12.557, "b": 3.657, "c": 6.341, "beta": 99.48}, "sites": [["Pt", "2a", 0, 0, 0], ["Pt", "2d", 0, 0.5, 0.5], ["Se", "4i", 0.1122, 0, 0.3714], ["S", "4i", 0.4067, 0, 0.1383]]}}, "values": {"formation_energy_eV_per_atom": -0.428, "energy_above_hull_meV_per_atom": 15, "cohesive_energy_eV_per_atom": 4.4, "band_gap_eV": 0.81, "gap_is_direct": false, "least_direct_gap_eV": 1.1, "density_g_per_cm3": 7.93, "volume_Å3_per_atom": 21.37, "magnetic_order": "none", "formation_energy_with_spin_orbit_eV_per_atom": -0.427, "band_gap_with_spin_orbit_eV": 0.81, "least_direct_gap_with_spin_orbit_eV": 1.09, "dimensions_of_bonding": 2, "is_polar": false, "nearest_neighbours_Å": {"Pt–S": 2.38, "Pt–Se": 2.5}, "neighbours": {"Pt1": "4 S at 2.40 Å and 2 Se at 2.51 Å [PtS₄Se₂ octahedron, angles 83 to 97°]", "Pt2": "2 S at 2.38 Å and 4 Se at 2.50 Å [PtS₂Se₄ octahedron, angles 85 to 95°]", "Se": "3 Pt (2 at 2.50 and 1 at 2.51 Å)", "S": "3 Pt (1 at 2.38 and 2 at 2.40 Å)"}, "shortest_distances_of_other_pairs_Å": {"Pt–Pt": 3.6}, "lowest_mixture_of_other_formulas": [{"formula": "PtS2", "space_group": "P-3m1", "share_of_atoms": 0.5, "formation_energy_eV_per_atom": -0.444, "structure_is_from": "the Materials Project"}, {"formula": "PtSe2", "space_group": "P-3m1", "share_of_atoms": 0.5, "formation_energy_eV_per_atom": -0.443, "structure_is_from": "the Materials Project"}], "energy_above_that_mixture_meV_per_atom": 15}, "notes_on_the_results": {"notes": ["Through its 2 Se and 4 S, Pt1 shares edges with 6 Pt. Through its 4 Se and 2 S, Pt2 shares edges with 6 Pt.", "The strongest bonds, judged by their lengths, form layers, and the shortest contact between those is Se–Se at 3.61 Å.", "Another structure of this formula, one from the Materials Project in space group P3m1, lies 3 meV per atom below the crystal, which counts as a tie, and its volume is about 7% smaller.", "The relaxed crystal is itself among the listed phases, one from Alexandria.", "No moments survive from a start with parallel spins.", "The band gap is indirect, from a point near k = (0, 0.1, 0) to a point near k = (0.22, 0.24, 0.26). The least direct gap lies at a point near k = (0.63, 0.23, −0.24). Here k is in the reciprocal axes of the conventional cell.", "At its size, the gap in r²SCAN+rVV10 is typically 20 to 40% too narrow, by our tests, and can be under half the real one."]}, "run_times": {"relaxation_and_ground_state": ["The learned potential PET-MAD, first guess at the structure, which DFT may not use (6 atoms): 17 s on 4 vCPUs (Intel Xeon).", "r²SCAN+rVV10 single point, 3 runs (6 atoms): from 7 s (96 k-points) to 14 s (360 k-points) on 4 vCPUs (AMD EPYC), summing to 33 s.", "r²SCAN+rVV10 relaxation, 2 runs (6 atoms): 13 s (162 k-points, 8 steps) and 14 s (300 k-points, 4 steps) on 16 vCPUs (AMD EPYC).", "r²SCAN+rVV10 single point with band energies (6 atoms, 200 k-points, bands at 284 k-points): 12 s on 16 vCPUs (AMD EPYC).", "r²SCAN+rVV10 single point with band energies, 2 runs (6 atoms, 200 k-points): 10 s (bands at 60 k-points) and 15 s (bands at 80 k-points) on 4 vCPUs (AMD EPYC).", "r²SCAN+rVV10+SOC single point with band energies (6 atoms, 96 k-points, bands at 15 k-points): 8 s on 16 vCPUs (AMD EPYC).", "Together these used 18 vCPU-minutes."]}}